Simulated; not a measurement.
{"formula": "La2NiIrGe4", "space_group": "Amm2", "property": "relaxed structure and formation energy", "method": {"name": "r²SCAN", "program": "dft", "known_error": "On alloys and other crystals with few anions or none in our tests, it missed measured formation enthalpies by 0.05 eV per atom and volumes by 1.5% on average. Its competing phases and elements may have used any of our builds. Put on one zero, their energies agreed within 0.13 meV per atom in nine of ten, but about one magnetic run in fifty ended in another state."}, "notes": ["A learned potential took the relaxation's first steps, and DFT finished it. No distortion of lower symmetry was looked for, except any that an order of spins or orbitals brings, so the crystal may be unstable against one.", "The values with spin–orbit coupling rest on a further run, with no atom moved. All the others leave it out.", "The hull is built from a list of measured and predicted phases of these elements, in the same method. Most of those were relaxed by a learned potential and then loosely by DFT, which in a few left the potential's cell as it was.", "In our tests the cohesive energies of 22 transition metals missed by 0.4 eV per atom on average, and a compound carries its elements' errors in proportion.", "The states at the Fermi level are averaged over about 0.1 eV.", "A label such as La1 counts that element's sites, in the structure's order.", "The formation energy is relative to double hcp La, ferromagnetic fcc Ni, fcc Ir and diamond Ge.", "Our list of phases has no other structure of this formula, so none was compared."], "values": {"formation_energy_eV_per_atom": -0.845, "energy_above_hull_meV_per_atom": 7, "cohesive_energy_eV_per_atom": 5.24, "band_gap_eV": 0.0, "states_at_fermi_level_per_eV_per_atom": 0.47, "unenhanced_sommerfeld_coefficient_mJ_per_K2_per_mol_of_atoms": 1.1, "density_g_per_cm3": 8.45, "volume_Å3_per_atom": 20.12, "magnetic_order": "none", "formation_energy_with_spin_orbit_eV_per_atom": -0.842, "band_gap_with_spin_orbit_eV": 0.0, "states_at_fermi_level_with_spin_orbit_per_eV_per_atom": 0.47, "dimensions_of_bonding": 3, "is_polar": true, "nearest_neighbours_Å": {"Ni–Ge": 2.34, "Ir–Ge": 2.42, "La–Ge": 3.17}, "neighbours": {"La1": "10 Ge at 3.28 to 3.40 Å and 4 Ir at 3.31 Å", "La2": "10 Ge at 3.17 to 3.37 Å, 4 Ni at 3.30 Å and 1 Ir at 3.56 Å", "Ni": "5 Ge (1 at 2.34, 2 at 2.42 and 2 at 2.45 Å) and 4 La at 3.30 Å", "Ir": "5 Ge (1 at 2.42, 2 at 2.49 and 2 at 2.51 Å) and 5 La (4 at 3.31 and 1 at 3.56 Å)", "Ge1 and Ge4": "2 Ni at 2.42 to 2.45 Å, 2 Ir at 2.49 to 2.51 Å, 4 Ge at 3.07 Å and 4 La at 3.17 to 3.31 Å", "Ge2": "1 Ni at 2.34 Å, 2 Ge at 2.59 Å and 6 La (4 at 3.27 and 2 at 3.40 Å)", "Ge3": "1 Ir at 2.42 Å, 2 Ge at 2.59 Å and 6 La (4 at 3.28 and 2 at 3.37 Å)"}, "shortest_distances_of_other_pairs_Å": {"Ni–Ir": 3.86}, "lowest_mixture_of_other_formulas": [{"formula": "LaIrGe2", "space_group": "Cmcm", "share_of_atoms": 0.5, "formation_energy_eV_per_atom": -0.896, "structure_is_by_analogy": true}, {"formula": "LaNiGe2", "space_group": "Cmcm", "share_of_atoms": 0.5, "formation_energy_eV_per_atom": -0.809, "structure_is_from": "the Materials Project"}], "energy_above_that_mixture_meV_per_atom": 7}, "structure": {"cell": {"a": 4.312, "b": 4.37, "c": 17.081}, "sites": [["La", "2a", 0, 0, 0], ["La", "2b", 0.5, 0, 0.2183], ["Ni", "2a", 0, 0, 0.7896], ["Ir", "2b", 0.5, 0, 0.4268], ["Ge", "2a", 0, 0, 0.3544], ["Ge", "2a", 0, 0, 0.6528], ["Ge", "2b", 0.5, 0, 0.5685], ["Ge", "2b", 0.5, 0, 0.854]], "relaxed_in": "r²SCAN", "before_relaxation": {"source": "a calculated one from the Open Quantum Materials Database", "space_group": "Amm2", "cell": {"a": 4.346, "b": 4.355, "c": 17.121}, "sites": [["La", "2a", 0, 0, 0], ["La", "2b", 0.5, 0, 0.2175], ["Ni", "2a", 0, 0, 0.7885], ["Ir", "2b", 0.5, 0, 0.4273], ["Ge", "2a", 0, 0, 0.3532], ["Ge", "2a", 0, 0, 0.6522], ["Ge", "2b", 0.5, 0, 0.5697], ["Ge", "2b", 0.5, 0, 0.8529]]}}, "notes_on_the_results": {"notes": ["The relaxed crystal is itself among the listed phases, one from OQMD.", "No lower state came from starting with parallel or opposed spins."]}, "run_times": {"relaxation_and_ground_state": ["The learned potential PET-OMat, first guess at the structure, which DFT may not use (8 atoms): 7 s on 4 vCPUs (Intel Xeon).", "r²SCAN single point, 8 runs (8 atoms): from 14 s (200 k-points, light settings) to 28 s (196 k-points, spin-polarised, light settings) on 4 vCPUs (AMD EPYC), summing to 2.6 min.", "r²SCAN single point, 4 runs (16 atoms, spin-polarised, light settings): from 22 s (98 k-points) to 30 s (100 k-points) on 16 vCPUs (AMD EPYC), summing to 96 s.", "r²SCAN relaxation (8 atoms, 280 k-points, 5 steps): 16 s on 16 vCPUs (AMD EPYC).", "r²SCAN single point with band energies (8 atoms, 270 k-points, bands at 236 k-points): 16 s on 16 vCPUs (AMD EPYC).", "r²SCAN single point with density of states (8 atoms, 189 k-points, 1,512-point k-mesh for the density of states): 14 s on 16 vCPUs (AMD EPYC).", "r²SCAN+SOC single point with density of states (8 atoms, 189 k-points, 1,512-point k-mesh for the density of states): 52 s on 16 vCPUs (AMD EPYC).", "Together these used 63 vCPU-minutes."]}}